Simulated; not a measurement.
{"step": "CH3CCH* + O* → CH2CCH* + OH*", "face": "Ir(100)", "about": "Part of a network of reactions for the thermal atomic layer deposition of Ir on itself. The slab was cut from the crystal at rev-vdW-DF2's lattice (a = 3.859 Å), and is 7.7 Å thick, with its lowest 60% of atoms held. In rev-vdW-DF2 its surface energy is 22% above that of the lowest face that was tried, (111). In rev-vdW-DF2's tests of this slab with Cl, CO and an adatom, a finer k-mesh than the energies' moved an energy of adsorption by up to 0.009 eV (0.5%), a wider cell (where the site was the same) by 0.02 eV (0.9%), and more held layers by 0.06 eV (3.3%), where the percentages are of those energies' mean size. This face is as it was cut. A real clean Ir(100) takes on a denser, nearly hexagonal top layer, which many adsorbates undo, and which wasn't calculated.", "method": "Plane-wave PAW DFT in our DFT code. rev-vdW-DF2 made the structures and vibrations, from starts that learned potentials proposed, and r²SCAN+rVV10, optB88-vdW and RPBE are single points on those structures. optB88-vdW is close kin to rev-vdW-DF2, so their agreement shows little, and RPBE has no dispersion, so it binds large fragments too weakly. A star marks what is adsorbed. Each fragment is alone in its cell on a clean face, where a film that grows is crowded and rough. Energies are electronic, with no zero-point energy unless they say so. The slab is Ir80, with its lowest 48 atoms held, in a cell of 1.19 nm² by 25 Å, with a dipole correction. Its k-mesh is 2×2 shifted for structures and 3×3 shifted for energies, which are extrapolated from a Gaussian smearing of 0.2 eV. Each energy had a search for lower electronic states. rev-vdW-DF2's also tested for a magnet, and the other methods have spin only where it found one. Wavenumbers are with the slab held still, so by the reduced mass the stretch of a bond to one of its atoms is too low, by up to about half where that atom is much the lighter. Reactants and products are each at their lowest found, and apart, from runs that aren't among those timed here. Atoms count as bonded within 1.22 times the sum of their covalent radii plus 0.1 Å, and hollows of different stacking aren't told apart.", "search": "The learned potential PET-MAD began 18 scans and 40 guesses with the bonds half made, and refined the lowest, which it also tried at 24 other places. Another learned potential climbed from 32 copies of the lowest tops. DFT tried 2 of the lowest paths, and a lower one may exist. Moves between sites and conformers are taken to be faster than the step. One calculator jumped between all these structures, which is the likely cause of any warning on its trajectory's energy.", "known_errors": ["Against 15 barriers of small molecules on Ru, Rh, Ir and NiAl, derived from measurements (three are those of functionals that match molecular beams, one of them RPBE), the mean absolute error was 0.41 eV (46% of the mean size) in rev-vdW-DF2, 0.50 (55%) in r²SCAN+rVV10, 0.35 (39%) in optB88-vdW and 0.16 (18%) in RPBE. On average rev-vdW-DF2 put the 7 from the gas 0.56 eV (77%) too low, the 5 splittings on the surface 0.29 eV (31%) too low and the 3 recombinations 0.28 eV (22%) too high. In rev-vdW-DF2, 29 differences between them of over 0.2 eV (0.87 on average) were 58% off, and 86% had the right sign. So rev-vdW-DF2 missed our pass mark (0.2 eV and 25%, with differences under 50% off and 85% right in sign). RPBE met it. Trends between faces are barely tested. No measured case had a halogen, a precursor or a large ligand, or was on Mo or a silicide.", "A random 162 steps were searched again on PET-MAD alone, about three times as hard and from another seed. In rev-vdW-DF2 its top was over 0.1 eV lower (about 14% of a typical barrier) in 24, and that much higher in 11. Only 10 of the lower ones were converged saddles that lead to the products, and those were at most 0.5 eV lower.", "As a test of the program alone, VASP made r²SCAN+rVV10 single points on the same structures for 1099 steps of smaller fragments without spin. Its barriers differed from our DFT code's by a mean 0.004 eV (0.6% of their mean size), and by at most 0.03."], "outcome": "The top is a saddle that was converged on DFT's forces, with a negative curvature along its mode. DFT relaxations from its two sides gave the structures before and after it. Those could stop at 0.05 eV/Å, so either may be a shelf and no true minimum.", "top_above_the_reactants_eV": {"rev-vdW-DF2": 1.09, "r²SCAN+rVV10": 1.14, "optB88-vdW": 1.15, "RPBE": 1.23, "range": "0.14 eV, 12% of their mean size (0.06 eV without RPBE)"}, "reaction_energy_eV": {"rev-vdW-DF2": -0.18, "r²SCAN+rVV10": -0.3, "optB88-vdW": -0.13, "RPBE": -0.06, "range": "0.24 eV, 143% of their mean size (0.17 eV without RPBE)", "signs": "agree"}, "rates": {"about": "By transition-state theory, at kT/h over the highest in free energy of the top and the two sides, with no tunnelling, diffusion or count of equivalent paths. Where two fragments meet, a constant is per site, and is to be multiplied by both coverages. The adsorbate's atoms vibrate harmonically on a rigid slab, with imaginary modes and those under 50 cm⁻¹ raised to that, which understates the entropy of what is loosely bound.", "°C": [200, 300, 400], "forward": {"rev-vdW-DF2_zero_point_change_to_the_top_eV": -0.16, "rev-vdW-DF2_prefactor_over_the_top_at_300_°C_per_s": "2.8e+12", "log10_rate_constant_per_s": {"rev-vdW-DF2": [2.5, 4.2, 5.5], "r²SCAN+rVV10": [2.0, 3.8, 5.2], "optB88-vdW": [1.9, 3.7, 5.1], "RPBE": [1.0, 3.0, 4.5], "range": [1.5, 1.2, 1.0], "range_without_RPBE": [0.6, 0.5, 0.4]}}, "backward": {"rev-vdW-DF2_zero_point_change_to_the_top_eV": -0.18, "rev-vdW-DF2_prefactor_over_the_top_at_300_°C_per_s": "1.0e+13", "log10_rate_constant_per_s": {"rev-vdW-DF2": [1.2, 3.3, 4.8], "r²SCAN+rVV10": [-0.4, 2.0, 3.7], "optB88-vdW": [1.2, 3.3, 4.8], "RPBE": [1.1, 3.3, 4.8], "range": [1.6, 1.3, 1.1], "range_without_RPBE": [1.6, 1.3, 1.1]}}}, "in_rev-vdW-DF2": {"apart": {"CH3CCH*": "C to 2 Ir (×2)", "O*": "O to 2 Ir", "CH2CCH*": "C to 2 Ir (×2); C to 1 Ir", "OH*": "O to 2 Ir"}, "along_the_path": {"before": {"eV_against_the_top_on_the_structures_mesh": -1.12, "parting_C4–H7_Å": 1.1, "forming_H7–O8_Å": 2.23, "bonded": "C to 2 Ir (×2); O to 2 Ir"}, "top": {"eV_against_the_top_on_the_structures_mesh": 0.0, "parting_C4–H7_Å": 1.47, "forming_H7–O8_Å": 1.16, "bonded": "C to 2 Ir (×2); O to 2 Ir"}, "after": {"eV_against_the_top_on_the_structures_mesh": -1.06, "parting_C4–H7_Å": 2.42, "forming_H7–O8_Å": 0.98, "bonded": "C to 2 Ir (×2); C to 1 Ir; O to 2 Ir"}}, "at_the_top": {"bonds_to_the_slab_Å": {"C1–Ir(s)": [2.09, 2.13], "C3–Ir(s)": [2.06, 2.26], "O8–Ir(s)": [2.03, 2.04]}, "own_bonds_Å": {"C1–H2": 1.1, "C1–C3": 1.46, "C3–C4": 1.43, "C4–H5": 1.1, "C4–H6": 1.1, "H7–O8": 1.16}, "bader_charge_e": -0.87, "bader_charges_e": {"C1": -0.24, "H2": 0.07, "C3": -0.22, "C4": -0.15, "H5": 0.04, "H6": 0.07, "H7": 0.43, "O8": -0.87}, "work_function_eV": {"clean": 5.81, "with_it": 5.34}, "d_band_centre_of_the_bonded_atoms_when_clean_eV": -2.02, "largest_move_of_a_slab_atom_Å": 0.11, "wavenumbers_cm-1": "1267i 132 210 287 313 346 367 406 447 538 547 623 769 905 974 1015 1091 1205 1237 1280 1392 2955 2975 3044", "structure_Å": "C1 0.00 0.00 1.53; H2 0.06 -0.54 2.48; C3 -0.21 1.44 1.57; C4 -0.10 2.34 2.68; H5 0.66 2.11 3.44; H6 -1.04 2.73 3.09; H7 0.06 3.67 2.08; O8 -0.01 4.70 1.53; Ir(s) -1.39 -0.68 0.06; Ir(s) 1.32 -0.67 0.05; Ir(s) -1.42 2.03 0.01; Ir(s) 1.34 2.04 0.04; Ir(s) -1.46 4.78 0.09; Ir(s) 1.40 4.79 0.08"}}, "run_times": ["a search for a fragment's poses with the learned potential PET-MAD (87 atoms): 459 s on 16 vCPUs (AMD EPYC).", "a search for a step's saddles with the learned potential PET-MAD (88 atoms): 2,517 s on 16 vCPUs (Intel Xeon).", "rev-vdW-DF2 search for a saddle and its ends in our DFT code, with the learned potential PET-MAD choosing the steps (88 atoms): 2,210 s on 16 vCPUs (Intel Xeon).", "rev-vdW-DF2 relaxation of a slab in our DFT code (80 atoms): 58 s on 16 vCPUs (Intel Xeon).", "rev-vdW-DF2 single point on a slab in our DFT code, with a search for lower electronic states, 3 runs (80 to 88 atoms): 29 to 641 s each on 16 vCPUs (AMD EPYC).", "r²SCAN+rVV10 single point on a slab in our DFT code, with a search for lower electronic states, 2 runs (80 to 88 atoms): 193 to 269 s each on 16 vCPUs (AMD EPYC).", "optB88-vdW single point on a slab in our DFT code, with a search for lower electronic states, 2 runs (80 to 88 atoms): 49 to 117 s each on 16 vCPUs (AMD EPYC).", "RPBE single point on a slab in our DFT code, with a search for lower electronic states, 2 runs (80 to 88 atoms): 56 to 57 s each on 16 vCPUs (AMD EPYC).", "searches for saddles and their ends with a learned potential, and not DFT (88 atoms): 8 s on one shared H100.", "rev-vdW-DF2 force constants of an adsorbate by finite differences in our DFT code, 2 runs (88 atoms): 550 to 743 s each on 16 vCPUs (AMD EPYC, Intel Xeon)."]}